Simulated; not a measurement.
{"formula": "C17H18O3", "space_group": "P-1", "property": "Bader charges", "method": {"name": "r²SCAN+rVV10, with Bader's analysis of the density", "program": "our DFT code", "known_error": "In our tests on over 100 crystals, our DFT code's and VASP's mean charges of an element differed by 0.01 e in the median, and by about 0.3 e at most, in perchlorates, where our DFT code's match a calculation with all the electrons."}, "notes": ["Sites are numbered by element in the order of the structure's list, and are given only where an element's atoms differ by 0.05 e or more.", "A Bader charge is not an oxidation state: in a salt it's usually smaller, and in an alloy it also counts how the atoms share the space.", "Our own script averages the atoms' charges, and gives any maximum of the density on a bond between two like atoms of a non-metal or metalloid to those atoms.", "The remaining notes are on the crystal's structure and ground state.", "In a crystal of molecules, the gap in r²SCAN+rVV10 was typically 35 to 45% narrower than by G₀W₀ in our tests."], "caution": "The crystal's structure or ground state is in some doubt; see the notes after the results.", "structure": {"cell": {"a": 6.013, "b": 10.102, "c": 11.415, "alpha": 80.4, "beta": 88.75, "gamma": 80.74}, "sites": [["C", "2i", -0.0007, 0.3099, 0.2295], ["C", "2i", 0.0391, 0.322, 0.1083], ["C", "2i", 0.03, 0.2309, 0.8199], ["C", "2i", 0.0963, 0.7289, 0.5197], ["C", "2i", 0.1121, 0.872, 0.1266], ["C", "2i", 0.0763, 0.232, 0.686], ["C", "2i", 0.1405, 0.7301, 0.3877], ["C", "2i", 0.1076, 0.3314, 0.4345], ["C", "2i", 0.1461, 0.3507, 0.3055], ["C", "2i", 0.1944, 0.0909, 0.6709], ["C", "2i", 0.2261, 0.3755, 0.0596], ["C", "2i", 0.2274, 0.3374, 0.6396], ["C", "2i", 0.2495, 0.3655, 0.5112], ["C", "2i", 0.3229, 0.8398, 0.0911], ["C", "2i", 0.3337, 0.4048, 0.2548], ["C", "2i", 0.3733, 0.4166, 0.1337], ["C", "2i", 0.456, 0.0548, 0.3198], ["H", "2i", 0.0521, 0.6666, 0.1705], ["H", "2i", 0.0357, 0.9785, 0.1172], ["H", "2i", 0.0798, 0.832, 0.5405], ["H", "2i", 0.0766, 0.7109, 0.9481], ["H", "2i", 0.1453, 0.7344, 0.7349], ["H", "2i", 0.2208, 0.6296, 0.3719], ["H", "2i", 0.193, 0.2126, 0.8654], ["H", "2i", 0.2427, 0.6714, 0.571], ["H", "2i", 0.2571, 0.8001, 0.3555], ["H", "2i", 0.2547, 0.386, 0.9646], ["H", "2i", 0.2799, 0.042, 0.3205], ["H", "2i", 0.4055, 0.7348, 0.1016], ["H", "2i", 0.4211, 0.9173, 0.0529], ["H", "2i", 0.3902, 0.4168, 0.48], ["H", "2i", 0.4517, 0.4396, 0.3083], ["H", "2i", 0.4997, 0.0923, 0.3992], ["H", "2i", 0.5066, 0.8752, 0.759], ["H", "2i", 0.5214, 0.4575, 0.0982], ["O", "2i", 0.0984, -0.001, 0.6545], ["O", "2i", 0.3255, 0.3929, 0.7058], ["O", "2i", 0.4173, 0.0785, 0.6832]], "relaxed_in": "r²SCAN+rVV10", "starting_structure": "a measured one from the Crystallography Open Database"}, "values": {"mean_charges_e": {"C": 0.15, "H": 0.05, "O": -1.19}, "charges_of_unlike_sites_e": {"C1": -0.04, "C2": -0.04, "C3": 0.02, "C4": 0.0, "C5": -0.06, "C6": 0.02, "C7": 0.01, "C8": -0.04, "C9": -0.01, "C10": 1.64, "C11": -0.05, "C12": 1.01, "C13": -0.06, "C14": -0.08, "C15": -0.06, "C16": -0.04, "C17": 0.4, "H1": 0.04, "H2": 0.04, "H3": 0.08, "H4": 0.06, "H5": 0.07, "H6": 0.02, "H7": 0.04, "H8": 0.03, "H9": 0.06, "H10": 0.06, "H11": 0.1, "H12": 0.05, "H13": 0.03, "H14": 0.05, "H15": 0.08, "H16": 0.05, "H17": 0.05, "H18": 0.05, "O1": -1.23, "O2": -1.19, "O3": -1.16}, "mean_basin_volumes_Å3": {"C": 9.7, "H": 6.4, "O": 16.5}}, "ground_state": {"method": "r²SCAN+rVV10", "program": "our DFT code", "energy_above_hull_meV_per_atom": 187, "magnetic_order": "none"}, "notes_on_the_results": {"notes": ["The basins leave out 2% of the cell, where the density is under 0.001 electrons per bohr³.", "The remaining notes are on the crystal's structure and ground state.", "The crystal's relaxation moved far from the starting structure.", "Its volume ends 8% smaller than in the measured structure from which it began. The calculation leaves out thermal and zero-point expansion."]}, "run_times": {"this_property": ["Our DFT code, r²SCAN+rVV10 single point with Bader charges (76 atoms, 72 k-points): 68 s on 16 vCPUs (Intel Xeon)."]}}